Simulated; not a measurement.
{"formula": "AgV2(PO4)(P2O7)", "space_group": "C2/c", "property": "electric field gradients and quadrupole couplings", "method": {"name": "r²SCAN+U (U = 1 eV on V)", "program": "dft", "known_error": "In our tests on 74 crystals, none a known magnet or with a U, 83 quadrupole couplings lay typically 10% from the measured ones, but small ones can be far off, and in four salts with nearly degenerate d orbitals Fe's Mössbauer splittings were mostly 1.6 to 3 times too large."}, "notes": ["The gradients are for atoms at rest. Vzz is the tensor's principal value of largest size. A coupling is the size of eQVzz/h, for the isotope's tabulated quadrupole moment Q (Stone, IAEA, INDC(NDS)-0833, 2021). A site's number counts its element's sites in the structure's order.", "The gradients are those of the magnetic state, whose order, uneven filling of the orbitals or slight distortion can give a site a gradient or an asymmetry that the structure's symmetry forbids. Where it makes a site's atoms differ, the largest is given. An NQR line leaves out the hyperfine field of that order, which would split it.", "The remaining notes are on the crystal's structure and ground state.", "In our tests on oxides, the gap in r²SCAN with a U missed measured ones by 0.5 eV on average, and was about as often too wide as too narrow.", "r²SCAN+U can choose the wrong magnetic order, or give one to a crystal that really has none."], "caution": "Some of these results are doubtful; see the notes after them.", "structure": {"cell": {"a": 11.586, "b": 8.568, "c": 8.765, "beta": 114.37}, "sites": [["Ag", "4c", 0.25, 0.25, 0], ["V", "8f", 0.1249, 0.2389, 0.5406], ["P", "4e", 0, 0.9581, 0.25], ["P", "8f", 0.1121, 0.438, 0.215], ["O", "4e", 0, 0.5155, 0.25], ["O", "8f", 0.0552, 0.3311, 0.0648], ["O", "8f", 0.0702, 0.0551, 0.4064], ["O", "8f", 0.1004, 0.1477, 0.7283], ["O", "8f", 0.1876, 0.4276, 0.6927], ["O", "8f", 0.1878, 0.344, 0.3762]], "relaxed_in": "r²SCAN+U (U = 1 eV on V)", "starting_structure": "a calculated one from the Alexandria database"}, "values": {"sites": {"Ag": {"Vzz_1e21_V_per_m2": 7.27, "asymmetry": 0.89}, "V": {"Vzz_1e21_V_per_m2": -7.32, "asymmetry": 0.43, "Vzz_axis": "towards a neighbouring O", "isotope": "51V", "quadrupole_coupling_size_MHz": 9.21, "highest_NQR_line_MHz": 1.94}, "P1": {"Vzz_1e21_V_per_m2": 0.45, "asymmetry": 0.83}, "P2": {"Vzz_1e21_V_per_m2": 5.68, "asymmetry": 0.51}, "O1": {"Vzz_1e21_V_per_m2": 13.0, "asymmetry": 0.48, "isotope": "17O", "quadrupole_coupling_size_MHz": 8.06, "highest_NQR_line_MHz": 2.32}, "O2": {"Vzz_1e21_V_per_m2": 8.48, "asymmetry": 0.77, "isotope": "17O", "quadrupole_coupling_size_MHz": 5.25, "highest_NQR_line_MHz": 1.44}, "O3": {"Vzz_1e21_V_per_m2": 9.91, "asymmetry": 0.28, "isotope": "17O", "quadrupole_coupling_size_MHz": 6.13, "highest_NQR_line_MHz": 1.81}, "O4": {"Vzz_1e21_V_per_m2": 8.99, "asymmetry": 0.73, "isotope": "17O", "quadrupole_coupling_size_MHz": 5.56, "highest_NQR_line_MHz": 1.54}, "O5": {"Vzz_1e21_V_per_m2": 8.97, "asymmetry": 0.13, "isotope": "17O", "quadrupole_coupling_size_MHz": 5.55, "highest_NQR_line_MHz": 1.66}, "O6": {"Vzz_1e21_V_per_m2": 8.96, "asymmetry": 0.76, "isotope": "17O", "quadrupole_coupling_size_MHz": 5.55, "highest_NQR_line_MHz": 1.53}}}, "ground_state": {"method": "r²SCAN+U", "program": "dft", "energy_above_hull_meV_per_atom": 7, "magnetic_order": "ferromagnetic"}, "notes_on_the_results": {"notes": ["By Löwdin's projections, V's d orbitals hold 3.17 electrons, and dxy + dx²−y² − (dxz + dyz)/2 − dz² is −0.68, with z along the axis of Vzz. These counts move charge from anions to cations, so they compare only between sites with like neighbours, and to about 0.03 electron. A positive imbalance makes Vzz more positive, but uneven p orbitals, which aren't counted, often outweigh it.", "Where the asymmetry is near 1, Vzz's sign and axis say little.", "The remaining notes are on the crystal's structure and ground state.", "The electrons with a U may settle in several states, and this is the lowest that a search found in this cell."]}, "run_times": {"this_property": ["r²SCAN+U single point with electric field gradients (34 atoms, 144 k-points, spin-polarised): 66 s on 16 vCPUs (AMD EPYC).", "r²SCAN+U single point (34 atoms, 144 k-points, spin-polarised): 92 s on 16 vCPUs (AMD EPYC).", "Together these used 42 vCPU-minutes."]}}